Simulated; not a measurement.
{"material": "amorphous SiO₂/largely crystalline HfO₂ with an oxide layer of 75% W and 25% Sr", "family": "dipole layers between amorphous silica and largely crystalline hafnia", "design": {"dopant": "W", "codopant": "Sr", "share": 25}, "added_cations_1e14_per_cm2": {"Sr": 1.81, "W": 5.44}, "method": "Learned potentials made this structure. NEP89 quenched the two films, and PET-MAD relaxed them, and then, with every mass set to 25 u, melted the middle of the stack at 5000 K, held it at 3200 K for 4.5 ps, cooled it to 1400 K in 9 ps and then to 100 K, and relaxed it. r²SCAN at 500 eV (PAW, Γ point, dipole correction) then relaxed it for up to 12 steps, towards 0.12 eV/Å. Atoms tagged 0 stayed where the potentials put them, and those tagged 2 moved as one body. The undoped stacks' and crystalline oxides' values were calculated beforehand in the DFT code, with the same PAW files. A threshold shift is the vacuum step of a blank, which is the same stack with a layer of HfO₂, less this stack's.", "check_against_measurements": "This method missed its check: for six elements, differences between mean shifts were 0.32 V off, where 0.25 was allowed and predicting no change gives 0.44. That supports a large change's direction, and not its size. The other quantities are unchecked. Measured with Sr alone, in other stacks: the most negative of five caps of unknown dose (Kirsch et al., Applied Physics Letters, 2008), whose shifts were 0.25 to 0.6 V in size (Sivasubramani et al., VLSI Symposium 2007). No measured shift was compared for W.", "limits": "There is no silicon channel, gate metal or fixed charge, and the layer was put at the interface by hand. The potentials have no explicit long-range electrostatics. PET-MAD's energies favour large dipoles more than r²SCAN's do, so it probably exaggerates differences between layers. The slab's free faces can set its gap. The melt's height is fixed by an assumed volume for each oxide, which the added thickness mostly repeats.", "note": "This is one small glass. Its step scatters from glass to glass by 0.6 to 1.2 V, depending on the layer, so only the mean of many is a prediction. A state's shares are as the DFT code divides it among the atoms, and another division would give other shares.", "zero_of_the_shifts": "The blank only adds HfO₂ to HfO₂, which should shift nothing, yet its vacuum step lies 0.26 ± 0.05 V from that of the stack with no layer, for an unknown cause. So the zero of these shifts is unsure by about that much, and those from the blank were mostly more negative than the measured ones.", "threshold_shift_of_all_cells_V": {"mean": -0.501, "standard_error": 0.077, "cells": 128, "mean_from_the_stack_with_no_layer": -0.236}, "r2SCAN": {"vacuum_step_hafnia_less_silica_eV": -2.366, "slab_gap_eV": 2.087, "highest_filled_state_shares": {"O": 0.96, "Si": 0.04, "Hf": 0.0, "W": 0.0, "Sr": 0.0}, "lowest_empty_state_shares": {"O": 0.37, "Si": 0.0, "Hf": 0.07, "W": 0.56, "Sr": 0.0}, "threshold_shift_V": 0.544, "largest_force_left_eV_per_angstrom": 0.113, "dopants": {"Sr": {"effective_coordination_number": 5.66, "oxygen_bond_angstrom": 2.56, "share_of_its_oxygens_on_Si": 0.42, "share_of_its_oxygens_on_Hf": 0.0}, "W": {"effective_coordination_number": 4.42, "oxygen_bond_angstrom": 1.827, "share_of_its_oxygens_on_Si": 0.04, "share_of_its_oxygens_on_Hf": 0.54}}, "Si_O_Si_bridges": 46, "oxygens_on_one_Si": 4, "O_O_bonds": 0}, "structure_from_the_learned_potentials": {"cell_angstrom": [10.5, 10.5, 30.0], "elements": "O O Si O O O O O O Si Si Si Si O O Si O Si O O O Si Si O O Si O O Si O O O O Si O Si Si O O Si O O O O O O O O Si O O O Si O O O O Si Si Si Si O Si Si O O O O O Si O O Hf O O Hf O Hf Hf O O O Hf Hf O O Hf O Hf O Hf O O O Hf O Hf O O O O O Hf O O O O O O O O O O O O O O O O Hf O O Hf Hf O O O Hf O O Hf Hf O O O Hf O O Hf Hf O Hf Hf Hf O O W O O O O O O W Sr O O W O O O O W O Sr O O O O O W W", "tags": "1100100101001000111011101110101010011110011010010110010101100001001110102121212121212111222222121111122122221112111121111112112222112222122121221111111111111111111111111111", "positions_angstrom": [[6.784, 2.433, 17.207], [4.224, 8.503, 9.719], [0.344, 5.976, 6.072], [9.718, 9.804, 5.26], [3.857, 2.148, 11.808], [4.152, 6.838, 7.758], [7.251, 0.693, 5.144], [8.429, 1.836, 15.001], [0.529, 8.757, 7.379], [6.664, 9.788, 11.235], [0.458, 9.596, 8.751], [3.5, 6.407, 6.331], [3.306, 5.574, 12.698], [6.832, 5.11, 6.622], [0.654, 3.058, 7.803], [5.507, 4.121, 6.49], [6.814, 10.182, 9.66], [9.233, 8.416, 10.962], [7.974, 5.673, 8.971], [6.113, 8.684, 7.764], [1.703, 2.518, 10.198], [5.311, 3.899, 9.58], [7.688, 5.584, 10.669], [4.323, 5.068, 5.874], [0.149, 8.31, 11.793], [1.426, 9.418, 11.475], [10.407, 7.472, 17.824], [5.189, 3.599, 7.998], [0.598, 2.087, 9.096], [5.562, 2.706, 5.618], [1.941, 8.291, 15.969], [8.28, 10.356, 7.348], [6.085, 0.576, 12.005], [6.818, 10.139, 8.031], [4.544, 0.043, 5.228], [2.888, 3.224, 11.056], [6.244, 4.496, 13.345], [5.668, 8.584, 11.706], [9.586, 9.089, 9.517], [5.759, 1.071, 5.781], [3.595, 9.379, 7.378], [2.428, 6.208, 13.925], [6.116, 5.099, 10.3], [9.48, 6.137, 7.001], [5.908, 2.521, 10.235], [8.721, 3.647, 7.352], [3.735, 7.748, 5.369], [1.609, 9.308, 9.839], [0.486, 8.895, 5.744], [9.704, 2.156, 9.978], [8.362, 7.076, 10.951], [1.92, 6.02, 6.549], [4.563, 8.34, 8.182], [9.761, 2.738, 12.715], [1.916, 9.595, 5.3], [3.765, 4.08, 10.021], [0.292, 7.362, 5.175], [4.133, 8.182, 11.288], [5.496, 2.042, 11.735], [8.717, 0.44, 5.876], [3.476, 9.358, 5.75], [0.119, 4.393, 5.593], [10.071, 3.192, 6.587], [9.472, 3.089, 11.246], [9.642, 1.796, 5.874], [0.574, 0.648, 8.375], [2.928, 9.01, 11.999], [0.907, 0.27, 12.074], [6.25, 2.946, 12.82], [8.234, 5.179, 7.489], [8.214, 9.502, 11.735], [5.866, 0.78, 7.378], [6.678, 5.944, 23.329], [7.638, 7.965, 17.519], [4.929, 7.058, 23.038], [6.906, 6.824, 19.131], [6.677, 4.572, 24.801], [6.637, 1.937, 19.396], [1.43, 3.281, 24.429], [8.177, 0.465, 19.206], [3.18, 4.572, 24.8], [2.381, 8.916, 18.595], [8.429, 8.531, 24.425], [3.319, 2.096, 18.833], [1.432, 9.786, 22.842], [3.2, 0.489, 21.275], [4.977, 4.568, 20.677], [10.334, 3.067, 20.721], [3.178, 5.944, 23.327], [3.178, 9.822, 24.801], [10.179, 0.698, 23.325], [10.179, 4.574, 24.802], [3.179, 2.131, 24.856], [6.679, 7.381, 24.854], [1.585, 9.873, 20.567], [1.43, 4.536, 22.845], [5.549, 4.119, 16.705], [6.865, 5.713, 21.042], [1.324, 5.672, 19.278], [3.796, 2.714, 16.901], [3.352, 6.76, 17.549], [8.427, 4.536, 22.846], [8.429, 3.28, 24.429], [0.838, 7.916, 20.425], [10.179, 2.133, 24.853], [3.178, 7.38, 24.852], [4.929, 1.809, 23.039], [10.179, 7.384, 24.853], [4.887, 6.311, 19.617], [6.376, 5.537, 17.689], [4.872, 0.74, 19.164], [8.427, 9.786, 22.841], [6.379, 8.646, 20.123], [10.108, 0.206, 21.115], [3.193, 3.285, 20.504], [10.125, 9.518, 16.109], [8.428, 7.06, 23.037], [10.162, 5.602, 21.221], [6.623, 0.514, 21.214], [10.051, 1.496, 19.334], [3.083, 5.694, 21.216], [5.12, 3.408, 18.946], [8.498, 4.273, 20.708], [6.678, 0.695, 23.328], [8.775, 7.871, 20.083], [3.386, 8.532, 20.795], [10.178, 9.824, 24.795], [1.43, 8.531, 24.425], [4.928, 9.782, 22.844], [1.43, 1.812, 23.038], [8.188, 9.677, 20.702], [1.451, 4.283, 20.786], [4.93, 4.534, 22.843], [6.68, 2.131, 24.855], [6.68, 9.822, 24.8], [4.929, 8.528, 24.427], [9.133, 4.184, 16.259], [8.429, 1.812, 23.037], [3.178, 0.695, 23.329], [2.985, 7.031, 19.521], [1.428, 7.061, 23.036], [4.864, 9.882, 20.746], [10.178, 5.946, 23.329], [4.93, 3.28, 24.427], [8.982, 4.511, 10.854], [2.014, 0.491, 16.868], [2.192, 3.785, 16.437], [4.528, 7.477, 15.176], [6.667, 3.215, 20.941], [7.304, 5.346, 12.463], [8.452, 2.945, 19.106], [7.757, 9.221, 14.933], [1.655, 3.329, 18.132], [3.068, 6.807, 15.735], [10.311, 4.909, 14.173], [0.122, 9.968, 18.718], [4.687, 4.949, 13.196], [10.227, 6.807, 19.44], [1.612, 1.199, 19.54], [6.482, 4.378, 14.963], [3.776, 4.879, 15.875], [9.929, 1.672, 17.302], [1.211, 9.527, 17.252], [8.736, 5.611, 19.129], [9.624, 0.306, 13.566], [9.179, 6.88, 15.179], [1.338, 2.927, 15.199], [1.4, 5.402, 16.21], [2.321, 4.357, 12.114], [3.719, 6.646, 11.563], [8.56, 2.574, 16.553], [8.679, 8.298, 16.059]]}, "structure_after_r2SCAN": {"cell_angstrom": [10.5, 10.5, 30.0], "elements": "O O Si O O O O O O Si Si Si Si O O Si O Si O O O Si Si O O Si O O Si O O O O Si O Si Si O O Si O O O O O O O O Si O O O Si O O O O Si Si Si Si O Si Si O O O O O Si O O Hf O O Hf O Hf Hf O O O Hf Hf O O Hf O Hf O Hf O O O Hf O Hf O O O O O Hf O O O O O O O O O O O O O O O O Hf O O Hf Hf O O O Hf O O Hf Hf O O O Hf O O Hf Hf O Hf Hf Hf O O W O O O O O O W Sr O O W O O O O W O Sr O O O O O W W", "tags": "1100100101001000111011101110101010011110011010010110010101100001001110102121212121212111222222121111122122221112111121111112112222112222122121221111111111111111111111111111", "positions_angstrom": [[6.849, 2.604, 17.02], [4.236, 8.569, 9.711], [0.344, 5.976, 6.072], [9.718, 9.804, 5.26], [3.865, 2.177, 11.822], [4.152, 6.838, 7.758], [7.251, 0.693, 5.144], [8.443, 1.934, 14.853], [0.529, 8.757, 7.379], [6.662, 9.8, 11.231], [0.458, 9.596, 8.751], [3.5, 6.407, 6.331], [3.339, 5.591, 12.576], [6.832, 5.11, 6.622], [0.654, 3.058, 7.803], [5.507, 4.121, 6.49], [6.813, 10.194, 9.661], [9.227, 8.454, 10.95], [7.976, 5.687, 8.959], [6.113, 8.684, 7.764], [1.703, 2.508, 10.191], [5.314, 3.896, 9.568], [7.694, 5.624, 10.637], [4.323, 5.068, 5.874], [0.142, 8.324, 11.788], [1.438, 9.405, 11.448], [10.499, 7.703, 17.575], [5.189, 3.599, 7.998], [0.603, 2.085, 9.083], [5.562, 2.706, 5.618], [2.08, 8.505, 15.714], [8.28, 10.356, 7.348], [6.07, 0.582, 12.005], [6.818, 10.139, 8.031], [4.544, 0.043, 5.228], [2.887, 3.219, 11.035], [6.27, 4.535, 13.237], [5.674, 8.59, 11.711], [9.582, 9.134, 9.518], [5.759, 1.071, 5.781], [3.595, 9.379, 7.378], [2.478, 6.292, 13.785], [6.129, 5.089, 10.276], [9.48, 6.137, 7.001], [5.894, 2.506, 10.208], [8.721, 3.647, 7.352], [3.735, 7.748, 5.369], [1.616, 9.263, 9.819], [0.486, 8.895, 5.744], [9.694, 2.196, 9.946], [8.342, 7.132, 10.903], [1.92, 6.02, 6.549], [4.563, 8.34, 8.182], [9.858, 2.819, 12.654], [1.916, 9.595, 5.3], [3.768, 4.079, 10.012], [0.292, 7.362, 5.175], [4.148, 8.202, 11.261], [5.501, 2.051, 11.714], [8.717, 0.44, 5.876], [3.476, 9.358, 5.75], [0.119, 4.393, 5.593], [10.071, 3.192, 6.587], [9.508, 3.159, 11.193], [9.642, 1.796, 5.874], [0.574, 0.648, 8.375], [2.925, 8.976, 12.0], [0.954, 0.288, 11.999], [6.3, 2.977, 12.755], [8.234, 5.179, 7.489], [8.216, 9.539, 11.728], [5.866, 0.78, 7.378], [6.808, 6.123, 23.048], [7.756, 8.145, 17.301], [5.06, 7.237, 22.757], [7.022, 7.014, 18.88], [6.807, 4.75, 24.52], [6.754, 2.118, 19.144], [1.561, 3.46, 24.148], [8.304, 0.667, 18.936], [3.31, 4.751, 24.519], [2.494, 9.114, 18.336], [8.56, 8.71, 24.144], [3.428, 2.249, 18.652], [1.562, 9.965, 22.562], [3.342, 0.689, 20.988], [5.094, 4.765, 20.414], [10.441, 3.266, 20.469], [3.308, 6.123, 23.046], [3.309, 10.0, 24.52], [10.31, 0.877, 23.044], [10.309, 4.753, 24.521], [3.31, 2.31, 24.575], [6.81, 7.56, 24.573], [1.702, 10.059, 20.307], [1.561, 4.714, 22.564], [5.589, 4.268, 16.554], [7.0, 5.903, 20.78], [1.443, 5.903, 18.997], [3.836, 2.905, 16.74], [3.512, 7.01, 17.314], [8.558, 4.715, 22.566], [8.56, 3.459, 24.148], [0.968, 8.114, 20.171], [10.31, 2.311, 24.572], [3.309, 7.559, 24.571], [5.06, 1.988, 22.758], [10.31, 7.562, 24.572], [5.006, 6.533, 19.405], [6.488, 5.664, 17.522], [5.005, 0.921, 18.901], [8.558, 9.964, 22.56], [6.517, 8.854, 19.845], [10.222, 0.393, 20.852], [3.322, 3.46, 20.32], [10.24, 9.701, 15.852], [8.559, 7.239, 22.757], [10.296, 5.798, 20.943], [6.751, 0.709, 20.942], [10.18, 1.7, 19.058], [3.186, 5.88, 20.938], [5.2, 3.587, 18.732], [8.627, 4.46, 20.431], [6.809, 0.874, 23.048], [8.911, 8.063, 19.854], [3.511, 8.735, 20.536], [10.309, 10.003, 24.514], [1.561, 8.71, 24.144], [5.059, 9.961, 22.563], [1.561, 1.991, 22.757], [8.32, 9.877, 20.425], [1.579, 4.461, 20.478], [5.06, 4.712, 22.562], [6.81, 2.31, 24.574], [6.81, 10.001, 24.519], [5.06, 8.707, 24.147], [9.212, 4.345, 15.956], [8.559, 1.99, 22.757], [3.309, 0.874, 23.048], [3.106, 7.24, 19.27], [1.559, 7.24, 22.756], [4.999, 10.061, 20.467], [10.308, 6.125, 23.048], [5.06, 3.458, 24.146], [9.044, 4.596, 10.845], [2.134, 0.697, 16.665], [2.24, 4.006, 16.31], [4.629, 7.624, 14.884], [6.8, 3.413, 20.679], [7.318, 5.412, 12.39], [8.57, 3.149, 18.822], [7.85, 9.335, 14.731], [1.735, 3.551, 18.041], [3.181, 7.0, 15.509], [10.441, 5.077, 13.922], [0.24, 10.174, 18.47], [4.7, 4.948, 13.094], [10.347, 7.006, 19.187], [1.714, 1.391, 19.327], [6.532, 4.473, 14.844], [3.829, 5.062, 15.737], [10.059, 1.893, 17.051], [1.324, 9.727, 16.999], [8.877, 5.806, 18.859], [9.653, 0.406, 13.433], [9.317, 7.033, 14.964], [1.43, 3.153, 15.045], [1.466, 5.618, 16.089], [2.313, 4.386, 12.062], [3.75, 6.647, 11.441], [8.631, 2.761, 16.348], [8.812, 8.444, 15.842]]}, "run_times": ["melt and quench of 2 cells with the learned potential PET-MAD, 64 runs (172 atoms): 2,326 to 5,954 s each on 4 vCPUs (AMD EPYC, Intel Xeon).", "r²SCAN relaxation, 128 runs (172 atoms): 147 to 1,812 s each on 16 vCPUs (AMD EPYC, Intel Xeon).", "HSE06 single point, 4 runs (172 atoms): 486 to 867 s each on 16 vCPUs (AMD EPYC, Intel Xeon)."]}